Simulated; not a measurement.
{"formula": "YNi4Ga6", "space_group": "P-6m2", "property": "plasma frequency and Fermi velocity", "method": {"name": "r²SCAN", "program": "The DFT code and BoltzTraP2 26.3.1", "known_error": "In our tests on 28 metals, its plasma frequencies missed the measured ones by 13% in the median and were mostly too high, most of all in the magnets Fe and FeSn, at 1.7 and 2.6 times the measured."}, "notes": ["BoltzTraP2 interpolated the bands from 126 irreducible k-points. The sums over the Fermi surface are at 300 K, without spin–orbit coupling. The plasma frequency is Drude's, unscreened. All electrons are taken to have one mean free path λ, which isn't calculated. Correlations that make electrons heavier are left out."], "values": {"plasma_frequency_eV": 4.78, "rms_fermi_velocity_1e5_m_per_s": 5.28, "resistivity_times_mean_free_path_1e-16_ohm_m2": 12.7, "lowest_plasma_frequency_eV": 4.03, "highest_plasma_frequency_eV": 6.02, "resistivity_times_mean_free_path_along_best_axis_1e-16_ohm_m2": 8.3, "resistivity_times_mean_free_path_along_worst_axis_1e-16_ohm_m2": 17.4}, "structure": {"cell": {"a": 6.867, "c": 3.897}, "sites": [["Y", "1a", 0, 0, 0], ["Ni", "1c", "1/3", "2/3", 0], ["Ni", "3k", 0.7904, 0.2096, 0.5], ["Ga", "3j", 0.5344, 0.4656, 0], ["Ga", "3k", 0.1975, 0.8025, 0.5]], "relaxed_in": "r²SCAN", "starting_structure": "a calculated one from the Alexandria database"}, "ground_state": {"method": "r²SCAN", "program": "dft", "energy_above_hull_meV_per_atom": 59, "magnetic_order": "none"}, "notes_on_the_results": {"notes": ["The plasma frequency is 4.03 eV in the ab plane and 6.02 along c, with a root mean square of 4.78. On their own k-mesh, these sums have 0.45 states per eV and atom at the Fermi level.", "The resistivity times λ is 17.4 × 10⁻¹⁶ Ω m² in the ab plane and 8.30 along c, with a harmonic mean of 12.7."]}, "run_times": {"this_property": ["r²SCAN single point with band energies (11 atoms, 360 k-points, bands at 56 k-points): 35 s on 4 vCPUs (AMD EPYC).", "r²SCAN single point with band energies, 2 runs (11 atoms, 360 k-points): 13 s (bands at 126 k-points) and 27 s (bands at 320 k-points) on 16 vCPUs (AMD EPYC).", "BoltzTraP2, band interpolation and Boltzmann transport, 2 runs (11 atoms, 6 bands): 9 s (56 irreducible k-points) and 9 s (126 irreducible k-points) on 4 vCPUs (AMD EPYC).", "Together these used 14 vCPU-minutes."]}}